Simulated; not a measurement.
{"formula": "HfTiRuRh", "space_group": "P4mm", "property": "optical response and colour of a metal", "method": {"name": "r²SCAN", "program": "dft", "known_error": "In our tests on 21 metals, its reflectance near 633 nm missed the measured one by 4 percentage points in the median, but by 19 to 28 in copper, TiN and AuAl₂, and in an earlier test by 38 in VN."}, "notes": ["The spectrum is that of independent particles, without local fields or spin–orbit coupling. The free electrons' damping isn't calculated, but taken as 0.1 eV. The transitions between bands are smeared by 0.1 eV, and their lifetimes, which would smooth peaks and dips, are left out.", "A reflectance is a flat surface's at normal incidence, and the colour is that of its mirror reflection in daylight. They and ε are means over polarisations. The film is free-standing and has that mean ε, and the sunlight is AM1.5G. The sphere is far smaller than the wavelength, and a value for a range is a mean over photon energy. The dip is the lowest clear local minimum from 390 to 750 nm, and its place is only rough.", "The lowest plasmon is taken as the first energy at which ε₁ rises through zero with an ε₂ under 2, or under 5 if that zero is sharp. The strongest peak of energy loss can lie far higher. Over 8 eV ε₁ often grazes zero, so the plasmon can be many eV wide, and another zero could have counted. Its energy hasn't been tested against measurement."], "structure": {"cell": {"a": 3.181, "c": 6.245}, "sites": [["Hf", "1a", 0, 0, 0], ["Ti", "1a", 0, 0, 0.4973], ["Ru", "1b", 0.5, 0.5, 0.2607], ["Rh", "1b", 0.5, 0.5, 0.7391]], "relaxed_in": "r²SCAN", "starting_structure": "a calculated one from the Alexandria database"}, "values": {"unscreened_plasma_energy_of_free_electrons_eV": 4.9, "least_unscreened_plasma_energy_over_polarisations_eV": 4.42, "polarisation_of_plasmon_and_onset": "across c", "lowest_plasmon_eV": 12.97, "interband_onset_eV": null, "reflectance_percent": {"450 nm": 49, "550 nm": 47, "633 nm": 46, "650 nm": 46}, "permittivity_at_633_nm": {"ε1": 7.0, "ε2": 16}, "dip_in_reflectance": {"wavelength_nm": 630, "reflectance_percent": 46}, "interband_ε2": {"0.5 eV": 54, "0.75 eV": 38, "1 eV": 22, "1.25 eV": 20, "1.5 eV": 20, "2 eV": 16, "3 eV": 20, "5 eV": 14}, "colour_CIELAB": {"L*": 74, "a*": -1, "b*": -2, "C*": 2}, "sunlight_absorbed_by_an_opaque_piece_percent": 45, "daylight_through_a_10_nm_film_percent": 24, "width_of_hyperbolic_range_eV": 0.0, "absorption_of_a_small_sphere_in_water_um2_per_um3": {"400 to 700 nm": 10, "700 to 1350 nm": 6.4}, "mean_interband_ε2_from_800_to_2500_nm": 29}, "ground_state": {"method": "r²SCAN", "program": "dft", "energy_above_hull_meV_per_atom": 76, "magnetic_order": "none"}, "notes_on_the_results": {"notes": ["The free electrons' plasma energy is 4.90 eV (5.1 across c and 4.4 along c). The plasmon is given for light polarised across c, where the crystal conducts best. That polarisation's ε₁ first rises through zero at 1.28 eV, but with an ε₂ of 20 that is too damped to count as a plasmon. The lowest zero that is sharp, or has little loss, is the plasmon at 12.97 eV.", "Up to 8 eV, the mean ε₂ of the transitions between bands has a local peak of 23 at 3.6 eV. For light polarised across c, the ε₂ of the transitions between bands is already over 1 at 0.3 eV, the lowest energy that is looked at, so no onset is given. A clear window, in which it stays under 1 just above the plasmon, is looked for only where the plasmon lies under 5 eV.", "At 633 nm, depending on the polarisation, it reflects 44% across c and 50% along c, a contrast of 6 points.", "The absorption of a small sphere of it in water has no strong, clear peak between 0.5 and 5 eV, but rises to 38 μm² per μm³ by 5 eV. The sphere's plasmon needs ε₁ near −3.5 and a small ε₂.", "From 3.80 eV to 4.14 eV, ε₁ is negative for one polarisation and positive for another. But to count as hyperbolic it has to be larger in size than ε₂ in both, and no such range is 0.05 eV wide. Within that stretch it comes nearest at 4.00 eV, where ε is −2.6 + 21i across c and 1.4 + 18i along c."]}, "run_times": {"this_property": ["r²SCAN single point with independent-particle optics (4 atoms, 968 k-points, 484-point k-mesh for the optics, 77 bands, k·p interpolation between the k-points): 53 s on 4 vCPUs (AMD EPYC)."]}}